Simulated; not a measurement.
{"material": "amorphous Zn₈₀In₂₀ oxide", "nominal_atomic_percent": {"In": 9.52, "O": 52.38, "Zn": 38.1}, "how_its_cells_were_made": "The learned potential PET-MAD-S 1.6 cooled 6 melts of about 104 atoms (starting temperature 2700 to 3200 K) at 60 to 200 K/ps, with its pressure corrected to DFT's, to 45% of their starting temperature, and then to 300 K in a few ps. VASP, in r²SCAN+rVV10 without spin, then relaxed each glass's atoms and volume at 0 K. Springs kept the hot anions from pairing. So fast a quench leaves more disorder than a real glass has, and the composition may really crystallise or unmix.", "cell": "Number 1 of 6. One cell's values scatter about the glass's.", "atoms_in_the_cell": {"In": 10, "O": 54, "Zn": 39}, "structure": {"method": "A learned potential's quench, last relaxed in r²SCAN+rVV10 by our DFT code.", "cubic_cell_side_angstrom": 10.846, "positions_angstrom": {"In": [[10.48, 5.78, 6.0], [9.12, 1.93, 3.9], [1.48, 6.36, 0.46], [5.15, 9.71, 6.59], [6.7, 2.47, 6.52], [4.07, 1.12, 0.88], [0.63, 8.63, 3.68], [7.77, 9.94, 4.42], [2.41, 5.97, 4.31], [9.65, 0.67, 9.65]], "O": [[0.5, 4.44, 0.97], [2.5, 8.15, 10.7], [8.75, 5.33, 10.17], [3.26, 0.03, 10.02], [5.45, 7.88, 10.81], [9.48, 9.02, 3.25], [4.17, 10.43, 4.54], [3.81, 7.99, 7.32], [2.18, 2.03, 1.05], [6.42, 0.53, 5.67], [5.09, 5.3, 9.11], [10.14, 2.72, 9.87], [7.6, 4.27, 7.5], [5.82, 5.42, 2.74], [2.38, 3.21, 8.92], [8.91, 6.02, 2.13], [3.67, 7.57, 3.9], [2.93, 4.07, 3.49], [1.28, 9.94, 5.27], [5.31, 2.03, 2.37], [7.95, 0.79, 0.13], [9.71, 6.9, 7.63], [8.06, 1.59, 8.1], [6.72, 8.33, 3.38], [0.37, 0.82, 8.05], [4.71, 10.06, 1.57], [3.02, 5.13, 6.27], [7.16, 9.01, 6.21], [8.07, 3.24, 5.02], [8.43, 3.16, 2.0], [4.87, 2.53, 7.61], [1.12, 6.81, 2.56], [10.63, 10.73, 0.54], [2.11, 2.23, 5.85], [5.95, 6.15, 5.77], [7.96, 0.48, 2.87], [10.79, 4.18, 7.44], [1.38, 6.07, 9.14], [10.63, 7.67, 10.69], [3.38, 10.75, 7.21], [1.74, 9.8, 2.3], [5.22, 2.96, 4.96], [5.99, 10.33, 8.59], [1.03, 7.25, 5.34], [7.92, 8.72, 0.52], [1.15, 8.94, 8.07], [3.23, 5.18, 0.56], [6.83, 7.25, 8.38], [0.23, 1.79, 3.37], [8.93, 9.75, 8.72], [9.18, 0.32, 5.55], [5.24, 2.1, 10.3], [0.38, 4.69, 4.38], [8.7, 6.42, 5.13]], "Zn": [[1.95, 10.61, 8.61], [1.36, 3.03, 4.27], [3.78, 3.35, 6.15], [1.11, 2.53, 7.49], [8.89, 7.04, 0.44], [4.38, 3.54, 9.26], [2.44, 3.87, 1.67], [10.3, 5.64, 9.0], [2.14, 8.51, 6.36], [0.97, 9.19, 0.51], [4.91, 3.84, 3.28], [10.28, 8.38, 8.79], [8.88, 10.17, 1.43], [9.14, 3.27, 8.13], [7.9, 7.32, 6.78], [7.41, 4.96, 5.55], [2.7, 0.45, 5.44], [3.59, 9.31, 3.03], [0.93, 0.75, 1.95], [6.74, 1.12, 9.53], [4.38, 0.89, 8.58], [8.45, 7.35, 3.44], [9.42, 3.82, 0.48], [6.24, 8.7, 1.56], [2.49, 7.71, 8.8], [1.17, 2.97, 10.4], [7.97, 10.6, 7.21], [5.28, 1.13, 4.15], [10.8, 10.75, 6.38], [4.66, 6.2, 10.82], [4.1, 9.24, 10.66], [5.06, 6.46, 7.44], [10.62, 5.33, 2.68], [2.16, 4.91, 7.91], [5.48, 6.91, 4.08], [7.08, 1.74, 1.57], [7.49, 4.71, 2.49], [7.12, 5.43, 9.0], [7.03, 8.8, 9.52]]}}, "density": {"method": "The volume that VASP's r²SCAN+rVV10 gave after the learned potential's quench.", "known_error": "It was 4% from the measured density (root mean square) in 45 oxide glasses and dense films.", "g_per_cm3": 5.94}, "thermal_conductivity": {"method": "Calculated by the harmonic theory of Allen and Feldman, in r²SCAN+rVV10 without spin, by our plane-wave PAW DFT code. That relaxed the cell's atoms again at its volume, to 0.003 eV/Å, and found its force constants by perturbation theory, at 500 eV and Γ. They were interpolated to 4×4×4 wavevectors, with the long-ranged forces of the Born charges. A mode's diffusivity sums its couplings to the others by the heat flux, and we gave that sum's delta function a Gaussian's standard deviation of 0.87 meV, which is four spacings of the lower half of the modes. The modes have Bose–Einstein statistics, and the structure is frozen at every temperature. Anharmonicity, the long free paths of sound waves, any electrons' heat and a film's interfaces are left out.", "known_error": "It usually reads low, and it failed its check on films. For about 55 bulk oxide glasses at room temperature, it gave a median 0.8 of the measured value, and 0.65 to 1.1 for eight in ten. About a quarter of those were measured as diffusivities, which we multiplied by our own heat capacities. For 19 oxide and nitride films the median was 0.8 too, but that range was 0.5 to 1.6, and it predicted the changes between one laboratory's films no better than assuming none. In–Zn and In–Ga–Zn oxides read 0.45 to 0.75, and no oxide of Hf or Zr could be checked. Other temperatures are nearly unchecked, and the cold values can be much lower still, as Si₃N₄'s was at 100 K.", "at_300_k_w_per_m_k": 0.793, "along_x_y_and_z_at_300_k_w_per_m_k": [0.798, 0.792, 0.79], "by_temperature_w_per_m_k": {"100 K": 0.487, "150 K": 0.616, "200 K": 0.7, "250 K": 0.756, "300 K": 0.793, "400 K": 0.838, "500 K": 0.862, "600 K": 0.875}}, "dielectric_response": {"method": "Perturbation theory in r²SCAN+rVV10 by our DFT code, on a shifted 2×2×2 mesh, with the ions' part from the harmonic modes at Γ. One soft mode can dominate that part in a cell.", "known_error": "These weren't themselves checked against measurements. In 356 oxide cells both constants were a median 2% above those of a method in VASP, whose static constant erred by about 25% against measured oxides. That one was 1.6 to 1.8 times too high for five of nine films with much La or Zr, and only 0.4 to 0.6 of the four highest measured constants, those of Nb₂O₅, SrTa₂O₆, LaLuO₃ and a bismuth borate.", "electronic_dielectric_constant": 4.48, "static_dielectric_constant": 16.6, "mean_born_charges_e": {"In": 3.2, "O": -2.1, "Zn": 2.09}}, "notes_on_the_results": {"remarks": ["1 of the 6 melts showed Bragg peaks at first, and ended amorphous only when cooled again, faster."]}, "run_times": ["r²SCAN+rVV10 relaxation, perturbation theory with a field and Allen–Feldman sums in our DFT code (103 atoms): 670 s on 16 vCPUs (AMD EPYC)."]}